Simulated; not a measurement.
{"formula": "TlSmW2O8", "space_group": "C2/c", "property": "phonon spectrum", "method": {"name": "harmonic phonons by finite displacements in r²SCAN", "program": "Our DFT code for the forces and phonopy 4.13 for the interpolation, with our own scripts for the force constants and sums", "known_error": "In our tests of r²SCAN on insulators without moments, the highest optical frequency at Γ, without any longitudinal shift, was typically 1.3% from the measured one (91 crystals) and the entropy at 298 K 1.2% (62), with nine in ten within about 6 and 4%, but one soft polar mode was 30% too low."}, "notes": ["The force constants are from frozen waves at 6 distinct wavevectors, on a superlattice that is at least 15 Å across.", "The LO–TO splitting is from Born charges and ε∞ found by perturbation theory in our DFT code with r²SCAN.", "The optical frequencies at Γ are without the shift of the longitudinal modes.", "The sums over the modes are given whether or not the crystal survives to each temperature, and leave out anharmonicity and thermal expansion.", "The sums also lack the part of the 4f electrons that are held in the core.", "An instability between the calculated wavevectors could be missed, as could a weak one to a uniform strain.", "The Debye temperature is that of a Debye spectrum with the same mean frequency, and can lie far from the usual one, which rests on the sound waves.", "The dispersion's lines are in the reciprocal axes of the conventional cell, and run from Γ up to the wave that doubles the primitive cell. A point with * is interpolated, which is least sure for the lowest branches, and can make a real mode imaginary. At ζ = 0 the longitudinal modes have their shift for that direction.", "Wavevectors q are in the reciprocal axes of the conventional cell. After ≡ comes the shortest equivalent one.", "The vibrations are calculated without spin–orbit coupling, which can shift them with such heavy atoms.", "Our tests of these vibrations against measurement had no crystal with a partly filled 4f shell in the core.", "The remaining notes are on the crystal's structure and ground state.", "Sm is calculated as trivalent, with its 4f electrons held in the core, so their moment and levels are left out. Its PAW file is pslibrary's, regenerated with an added f projector that was set by agreement with VASP.", "Sm's empty 4f level may really lie below the conduction band, and narrow the gap.", "The gap in r²SCAN is usually too narrow, unless a real 4f level lies inside it.", "The ground state's values with spin–orbit coupling are our DFT code's without it, plus the changes that VASP finds in r²SCAN, since our DFT code can't add it with our PAW files that hold 4f electrons in the core."], "structure": {"cell": {"a": 10.77, "b": 10.604, "c": 7.599, "beta": 130.62}, "sites": [["Tl", "4e", 0, 0.2055, 0.25], ["Sm", "4e", 0, 0.7728, 0.25], ["W", "8f", 0.1944, 0.4991, 0.7334], ["O", "8f", 0.0252, 0.3941, 0.9744], ["O", "8f", 0.1299, 0.0775, 0.6901], ["O", "8f", 0.1885, 0.4285, 0.4402], ["O", "8f", 0.2313, 0.1567, 0.1324]], "relaxed_in": "r²SCAN", "starting_structure": "a measured one from the Crystallography Open Database"}, "values": {"has_imaginary_modes": false, "highest_frequency_cm-1": 937, "optical_frequencies_at_gamma_cm-1": [44, 46, 47, 48, 52, 54, 83, 89, 92, 113, 114, 114, 121, 126, 131, 146, 155, 163, 173, 175, 179, 181, 188, 201, 212, 222, 234, 251, 252, 271, 271, 275, 291, 296, 300, 309, 315, 333, 334, 340, 359, 362, 368, 389, 394, 404, 405, 424, 427, 438, 439, 518, 521, 600, 616, 671, 676, 716, 738, 746, 748, 751, 752, 795, 820, 875, 900, 917, 928], "highest_longitudinal_frequency_at_gamma_cm-1": 934, "frequencies_at_zone_boundary_cm-1": {"q = (1/2, 1/2, 1/2)": [38, 43, 44, 48, 51, 53, 57, 68, 69, 91, 92, 102, 104, 111, 115, 126, 129, 138, 141, 143, 159, 174, 179, 182, 195, 206, 208, 214, 226, 229, 241, 250, 262, 263, 279, 284, 289, 298, 305, 334, 338, 343, 361, 361, 376, 381, 395, 400, 404, 406, 409, 417, 440, 442, 519, 520, 606, 612, 677, 680, 718, 736, 753, 755, 782, 785, 813, 844, 898, 907, 914, 923], "q = (1/2, 1/2, 0)": [38, 41, 42, 45, 48, 54, 59, 62, 76, 87, 92, 102, 103, 114, 122, 132, 133, 136, 150, 157, 163, 168, 172, 175, 183, 187, 192, 204, 232, 236, 246, 262, 263, 272, 288, 292, 302, 306, 308, 314, 317, 329, 348, 366, 367, 383, 390, 399, 402, 415, 418, 427, 431, 446, 518, 523, 602, 671, 675, 682, 716, 719, 743, 749, 767, 775, 802, 840, 897, 903, 920, 937], "q = (1, 0, 0) ≡ (0, 1, 0)": [41, 43, 45, 47, 49, 52, 53, 62, 86, 89, 101, 104, 114, 116, 135, 136, 140, 140, 147, 155, 162, 165, 176, 177, 178, 183, 191, 208, 235, 243, 248, 254, 260, 285, 285, 296, 298, 303, 315, 317, 326, 336, 340, 370, 370, 372, 389, 390, 403, 413, 421, 423, 427, 435, 519, 521, 616, 617, 664, 700, 713, 713, 715, 741, 776, 792, 799, 865, 881, 918, 930, 935], "q = (0, 0, 1/2)": [42, 42, 44, 44, 50, 50, 75, 75, 83, 83, 92, 92, 106, 106, 113, 113, 133, 133, 154, 154, 167, 167, 169, 169, 194, 194, 216, 216, 219, 219, 241, 241, 263, 263, 276, 276, 294, 294, 319, 319, 334, 334, 356, 356, 389, 389, 399, 399, 409, 409, 419, 419, 434, 434, 520, 520, 638, 638, 693, 693, 719, 719, 752, 752, 783, 783, 814, 814, 899, 899, 917, 917], "q = (1, 0, 1/2)": [46, 46, 47, 47, 50, 50, 73, 73, 89, 89, 99, 99, 102, 102, 114, 114, 132, 132, 144, 144, 167, 167, 188, 188, 203, 203, 207, 207, 216, 216, 255, 255, 262, 262, 285, 285, 297, 297, 320, 320, 324, 324, 363, 363, 384, 384, 395, 395, 411, 411, 420, 420, 438, 438, 523, 523, 604, 604, 674, 674, 727, 727, 757, 757, 781, 781, 828, 828, 903, 903, 926, 926]}, "dispersion_cm-1": {"(ζ, 0, 0)": {"ζ = 0": [0, 0, 0, 44, 46, 48, 51, 52, 54, 83, 89, 92, 113, 114, 115, 121, 131, 146, 148, 158, 163, 173, 175, 179, 182, 188, 201, 212, 222, 234, 251, 254, 271, 271, 275, 292, 296, 300, 309, 315, 334, 337, 340, 359, 362, 385, 389, 394, 405, 423, 427, 436, 438, 439, 518, 521, 616, 671, 676, 678, 716, 738, 746, 748, 751, 781, 795, 820, 900, 913, 917, 928], "ζ = 1/2*": [38, 41, 44, 47, 49, 52, 58, 64, 75, 84, 96, 101, 102, 115, 120, 125, 142, 144, 148, 149, 161, 168, 171, 180, 182, 186, 193, 203, 233, 235, 248, 260, 264, 271, 291, 292, 302, 305, 310, 310, 323, 324, 346, 366, 371, 375, 396, 402, 405, 418, 423, 428, 433, 433, 520, 523, 617, 652, 671, 690, 714, 725, 730, 744, 771, 779, 800, 841, 892, 915, 919, 935], "ζ = 1": [41, 43, 45, 47, 49, 52, 53, 62, 86, 89, 101, 104, 114, 116, 135, 136, 140, 140, 147, 155, 162, 165, 176, 177, 178, 183, 191, 208, 235, 243, 248, 254, 260, 285, 285, 296, 298, 303, 315, 317, 326, 336, 340, 370, 370, 372, 389, 390, 403, 413, 421, 423, 427, 435, 519, 521, 616, 617, 664, 700, 713, 713, 715, 741, 776, 792, 799, 865, 881, 918, 930, 935]}, "(0, ζ, 0)": {"ζ = 0": [0, 0, 0, 44, 46, 47, 48, 54, 58, 83, 89, 92, 113, 114, 115, 121, 126, 140, 146, 155, 163, 173, 177, 179, 181, 201, 212, 217, 224, 234, 251, 252, 271, 271, 280, 291, 296, 300, 309, 321, 333, 334, 340, 359, 363, 368, 389, 394, 404, 405, 424, 427, 438, 474, 518, 521, 600, 662, 671, 676, 716, 738, 746, 748, 752, 791, 795, 848, 875, 900, 928, 934], "ζ = 1/2*": [29, 33, 43, 46, 48, 51, 53, 59, 75, 84, 92, 95, 108, 116, 121, 123, 137, 143, 146, 155, 164, 170, 174, 177, 182, 194, 205, 210, 230, 243, 246, 255, 265, 276, 288, 288, 294, 304, 308, 325, 331, 333, 342, 362, 368, 372, 385, 392, 402, 413, 420, 423, 434, 454, 519, 521, 607, 633, 670, 693, 711, 725, 734, 747, 763, 792, 796, 857, 878, 909, 929, 935], "ζ = 1": [41, 43, 45, 47, 49, 52, 53, 62, 86, 89, 101, 104, 114, 116, 135, 136, 140, 140, 147, 155, 162, 165, 176, 177, 178, 183, 191, 208, 235, 243, 248, 254, 260, 285, 285, 296, 298, 303, 315, 317, 326, 336, 340, 370, 370, 372, 389, 390, 403, 413, 421, 423, 427, 435, 519, 521, 616, 617, 664, 700, 713, 713, 715, 741, 776, 792, 799, 865, 881, 918, 930, 935]}, "(0, 0, ζ)": {"ζ = 0": [0, 0, 0, 44, 46, 48, 48, 52, 58, 83, 89, 95, 113, 114, 115, 121, 131, 132, 146, 159, 163, 173, 175, 179, 186, 188, 201, 212, 222, 234, 251, 266, 271, 271, 275, 291, 296, 303, 309, 315, 334, 334, 340, 359, 362, 389, 394, 397, 405, 422, 427, 428, 438, 439, 518, 521, 616, 656, 671, 676, 738, 746, 746, 748, 751, 787, 795, 820, 893, 900, 917, 928], "ζ = 1/4*": [33, 33, 45, 45, 47, 49, 56, 59, 71, 82, 86, 98, 101, 110, 114, 119, 124, 139, 153, 157, 164, 172, 177, 178, 180, 192, 205, 209, 225, 232, 243, 255, 268, 274, 278, 285, 291, 291, 313, 317, 334, 337, 346, 360, 372, 389, 398, 400, 407, 418, 421, 424, 435, 436, 520, 520, 622, 653, 679, 681, 725, 741, 746, 751, 767, 792, 797, 819, 892, 907, 912, 925], "ζ = 1/2": [42, 42, 44, 44, 50, 50, 75, 75, 83, 83, 92, 92, 106, 106, 113, 113, 133, 133, 154, 154, 167, 167, 169, 169, 194, 194, 216, 216, 219, 219, 241, 241, 263, 263, 276, 276, 294, 294, 319, 319, 334, 334, 356, 356, 389, 389, 399, 399, 409, 409, 419, 419, 434, 434, 520, 520, 638, 638, 693, 693, 719, 719, 752, 752, 783, 783, 814, 814, 899, 899, 917, 917]}}, "density_of_states": {"bin_width_cm-1": 50, "percent_of_modes": [7, 9, 11, 10, 7, 9, 7, 7, 9, 0, 3, 0, 2, 3, 5, 4, 2, 2, 4]}, "mean_frequency_cm-1": 353, "mean_frequency_by_element_cm-1": {"Tl": 50, "Sm": 137, "W": 201, "O": 456}, "debye_temperature_of_the_mean_frequency_K": 678, "widest_gap_cm-1": 74, "branch_groups": [{"branches": 54, "range_cm-1": [0, 474], "kinetic_energy_percent": {"O": 57, "W": 20, "Sm": 11, "Tl": 11}}, {"branches": 2, "range_cm-1": [518, 525], "kinetic_energy_percent": {"O": 100}}, {"branches": 12, "range_cm-1": [599, 865], "kinetic_energy_percent": {"O": 93}}, {"branches": 4, "range_cm-1": [875, 937], "kinetic_energy_percent": {"O": 97}}], "zero_point_energy_meV_per_atom": 65.7, "vibrational_free_energy_meV_per_atom": {"50 K": 65, "100 K": 62, "200 K": 50, "298 K": 29, "600 K": -69, "1000 K": -255}, "vibrational_entropy_J_per_K_mol_atoms": {"50 K": 3.0, "100 K": 7.8, "200 K": 16.5, "298 K": 23.4, "600 K": 38.3, "1000 K": 50.4}, "isochoric_heat_capacity_J_per_K_mol_atoms": {"50 K": 4.7, "100 K": 9.5, "200 K": 15.7, "298 K": 19.0, "600 K": 22.9, "1000 K": 24.2}, "isochoric_specific_heat_at_298_K_J_per_g_K": 0.268, "mean_on_site_force_constant_N_per_m": {"Tl": 36, "Sm": 202, "W": 802, "O": 251}, "rms_displacement_along_one_axis_at_298_K_Å": {"Tl": 0.129, "Sm": 0.069, "W": 0.064, "O": 0.09}, "rms_displacement_along_one_axis_at_0_K_Å": {"Tl": 0.042, "Sm": 0.031, "W": 0.028, "O": 0.057}, "rms_displacement_by_axis_at_298_K_Å": {"Tl": {"a": 0.133, "b": 0.128, "c": 0.127}, "Sm": {"a": 0.076, "b": 0.064, "c": 0.07}, "W": {"a": 0.068, "b": 0.065, "c": 0.067}, "O": {"a": 0.093, "b": 0.09, "c": 0.091}}}, "ground_state": {"method": "r²SCAN", "program": "our DFT code", "energy_above_hull_meV_per_atom": 0, "magnetic_order_without_4f_moments": "none"}, "notes_on_the_results": {"notes": ["The zone's boundary is listed only where a wave doubles the cell. The softest mode there has 93% of its kinetic energy on Tl. Tl moves furthest."]}, "run_times": {"this_property": ["Our DFT code, r²SCAN single point (24 atoms, 4×4×4 k-mesh): 23 s on 4 vCPUs (AMD EPYC).", "Our DFT code, r²SCAN single point, 167 runs: from 11 s (24 atoms, 4×4×4 k-mesh) to 59 s (48 atoms, 32 k-points) on 16 vCPUs (AMD EPYC), summing to 99 min.", "Our DFT code, r²SCAN DFPT permittivity and Born charges with their ground state (24 atoms, 3×3×3 k-mesh, 4×4×4 k-mesh for the field's response in a reduced basis): 3.4 min on 16 vCPUs (AMD EPYC).", "phonopy, phonon spectrum and thermal properties from given force constants (24 atoms): 7 s on 4 vCPUs (AMD EPYC).", "phonopy, phonon density of states from given force constants (24 atoms): 3 s on 4 vCPUs (AMD EPYC).", "phonopy, phonon dispersion from given force constants (24 atoms): 2 s on 4 vCPUs (AMD EPYC).", "Together these used 27 vCPU-hours."]}}